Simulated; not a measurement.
{"formula": "Ta2NiS5", "space_group": "Cmcm", "property": "relaxed structure and ground state", "method": {"name": "r²SCAN+rVV10", "program": "dft", "spin_orbit_shift_from": {"band gap": "r²SCAN+rVV10+SOC", "formation energy": "r²SCAN+rVV10+SOC"}, "in_general": "The crystal is relaxed with density functional theory in a plane-wave PAW code, using r²SCAN+rVV10, with spin. That is r²SCAN, a meta-GGA functional, with the nonlocal rVV10 term for dispersion forces. DFT starts from a learned potential's guess (PET-MAD or PET-OMat) where that lies near the starting structure, and from the starting structure too where the guess goes far. A few collinear magnetic orders are tried wherever a moment survives, and the relaxation keeps the starting symmetry unless such an order lowers it. All this is at 0 K, for perfectly ordered crystals, without zero-point energy, spin–orbit coupling or a Hubbard U."}, "values": {"volume_Å3_per_atom": 19.7, "density_g_per_cm3": 6.12, "formation_energy_eV_per_atom": -1.065, "cohesive_energy_eV_per_atom": 5.69, "band_gap_eV": 0.0, "formation_energy_with_spin_orbit_eV_per_atom": -1.061, "band_gap_with_spin_orbit_eV": 0.0, "magnetic_order": "none"}, "structure": {"cell": {"a": 3.415, "b": 12.221, "c": 15.107}, "sites": [["Ni", "4c", 0, 0.2003, 0.25], ["Ta", "8f", 0, 0.2777, 0.6092], ["S", "4c", 0, 0.8196, 0.25], ["S", "8f", 0, 0.0862, 0.1368], ["S", "8f", 0, 0.3512, 0.0493]], "relaxed_in": "r²SCAN+rVV10", "starting_structure": "a calculated one from the Materials Project", "before_relaxation": {"space_group": "Cmcm", "cell": {"a": 3.43, "b": 12.67, "c": 15.162}, "sites": [["Ni", "4c", 0, 0.1992, 0.25], ["Ta", "8f", 0, 0.2782, 0.609], ["S", "4c", 0, 0.8138, 0.25], ["S", "8f", 0, 0.0904, 0.1361], ["S", "8f", 0, 0.3467, 0.0501]]}}, "notes_on_the_results": {"notes": ["Relaxed Ta₂NiS₅: space group Cmcm, 16 atoms in the primitive cell, 19.70 Å³ per atom, 6.12 g/cm³", "Neighbours: Ni has 4 S (2 at 2.21 and 2 at 2.25 Å) and 4 Ta at 2.74 Å [NiS₄ tetrahedron, angles 99 to 114°]. Ta has 6 S at 2.42 to 2.56 Å and 2 Ni at 2.74 Å [TaS₆ octahedron, angles 83 to 101°]. S1 has 2 Ni at 2.25 Å and 2 Ta at 2.44 Å. S2 has 1 Ni at 2.21 Å and 2 Ta at 2.42 Å. S3 has 3 Ta (2 at 2.49 and 1 at 2.56 Å). The shortest Ni–Ni distance is 3.41 Å and Ta–Ta 3.41 Å.", "The strongest bonds, judged by their lengths, form layers, and the shortest contact between those is S–S at 3.59 Å.", "Formation energy: −1.065 eV per atom, from ferromagnetic fcc Ni (space group Fm-3m), bcc Ta (space group Im-3m) and orthorhombic S₈ (space group Fddd).", "Magnetism: no moments. No lower state came from starting with parallel or opposed spins.", "Band gap (r²SCAN+rVV10): none, or under 0.05 eV, as the valence and conduction bands touch or nearly do. The density of states at the Fermi level, averaged over about 0.1 eV, is 0.10 per eV per atom.", "Band gap in r²SCAN+rVV10, with spin–orbit coupling: none, or at most 0.02 eV. Without it there is none, as the valence and conduction bands touch. The coupling lowers the density of states at the Fermi level by 0.01 per eV per atom, to 0.09.", "In r²SCAN+rVV10 the coupling raises the formation energy by 0.004 eV per atom, to −1.061."]}, "run_times": {"this_calculation": ["r²SCAN+rVV10 single point, 2 runs (16 atoms): 13 s (120 k-points, light settings) and 15 s (40 k-points, spin-polarised) on 4 vCPUs (AMD EPYC).", "r²SCAN+rVV10 single point, 7 runs (light settings): from 6 s (16 atoms, 180 k-points) to 39 s (32 atoms, 60 k-points, spin-polarised) on 16 vCPUs, summing to 2.4 min.", "r²SCAN+rVV10 relaxation, 3 runs (16 atoms): from 13 s (300 k-points, 2 steps) to 20 s (225 k-points, 2 steps) on 16 vCPUs, summing to 53 s.", "r²SCAN+rVV10 single point with band energies, 4 runs (16 atoms, 160 k-points): from 8 s (bands at 7 k-points) to 30 s (bands at 430 k-points) on 16 vCPUs (AMD EPYC), summing to 70 s.", "r²SCAN+rVV10 single point with density of states (16 atoms, 54 k-points, 432-point k-mesh for the density of states): 10 s on 16 vCPUs (AMD EPYC).", "r²SCAN+rVV10+SOC single point with density of states (16 atoms, 54 k-points, 432-point k-mesh for the density of states): 2.2 min on 16 vCPUs (AMD EPYC).", "r²SCAN+rVV10+SOC single point with band energies (16 atoms, 54 k-points, bands at 13 k-points): 17 s on 16 vCPUs (AMD EPYC).", "Together these used 1.9 vCPU-hours."]}}